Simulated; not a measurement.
{"formula": "CaSi2B2O8", "space_group": "P-1", "property": "dielectric response", "method": {"name": "r²SCAN perturbation theory, at 0 K", "program": "dft", "known_error": "In our tests against measurements, in r²SCAN, electronic permittivities of main-group and closed-shell compounds were typically 4% too high (65 crystals), and static ones under 20 were 4% off (85, mostly measured at room temperature)."}, "notes": ["The indices and the reflectance, at normal incidence, hold well below the gap and above the vibrations, and the polarisability is by Clausius and Mossotti's relation. A single permittivity is a mean over directions, and the single index and the reflectance follow from the mean electronic permittivity. The principal indices are listed lowest first, and the birefringence is their spread.", "Tensors have x along a and y in the plane of a and b, and a Born tensor is that of the atom at its site's listed position, with a row for each direction of the field. An element's sites are numbered in the structure's order.", "The listed frequencies are harmonic, at Γ and transverse, with each degenerate set given once. Stability away from Γ wasn't calculated.", "The remaining notes are on the crystal's structure and ground state.", "The gap in r²SCAN is typically 20 to 30% too narrow, by our tests."], "structure": {"cell": {"a": 5.65, "b": 5.676, "c": 7.011, "alpha": 104.13, "beta": 90.91, "gamma": 95.82}, "sites": [["Ca", "2i", 0.0822, 0.3171, 0.2211], ["Si", "2i", 0.3152, 0.8254, 0.5109], ["Si", "2i", 0.4344, 0.9054, 0.1564], ["B", "2i", 0.0576, 0.2036, 0.7691], ["B", "2i", 0.3829, 0.5268, 0.7759], ["O", "2i", 0.0406, 0.7621, 0.4113], ["O", "2i", 0.1295, 0.8798, 0.109], ["O", "2i", 0.1906, 0.4353, 0.8792], ["O", "2i", 0.2422, 0.0202, 0.7376], ["O", "2i", 0.3014, 0.5797, 0.6021], ["O", "2i", 0.3873, 0.074, 0.3947], ["O", "2i", 0.4276, 0.6434, 0.2571], ["O", "2i", 0.4897, 0.2103, 0.0829]], "relaxed_in": "r²SCAN", "starting_structure": "a calculated one from the Materials Cloud three-dimensional crystals database, as copied in the data set Massive Atomic Diversity"}, "values": {"static_permittivity": 15.9, "electronic_permittivity": 3.19, "ionic_permittivity": 12.7, "refractive_index": 1.79, "principal_refractive_indices": [1.779, 1.787, 1.793], "birefringence": 0.014, "reflectance_below_the_gap": 0.08, "electronic_polarisability_Å3_per_formula_unit": 10.9, "static_permittivity_tensor": [[11.1, 1.1, -0.5], [1.1, 16.6, 0.1], [-0.5, 0.1, 20.0]], "electronic_permittivity_tensor": [[3.18, 0.01, 0.01], [0.01, 3.21, 0], [0.01, 0, 3.18]], "born_charges_e": [{"site": "Ca", "mean": 2.59, "tensor": [[2.61, -0.04, -0.03], [-0.05, 2.68, 0.03], [-0.05, 0.04, 2.48]]}, {"site": "Si1", "mean": 3.72, "tensor": [[3.51, 0.17, -0.22], [0.17, 3.59, 0.17], [0.15, -0.2, 4.06]]}, {"site": "Si2", "mean": 3.79, "tensor": [[3.82, 0.14, 0.3], [0.11, 3.66, -0.33], [0, -0.22, 3.89]]}, {"site": "B1", "mean": 2.52, "tensor": [[2.92, -0.03, 0.15], [0.07, 2.44, -0.02], [0.02, -0.13, 2.21]]}, {"site": "B2", "mean": 2.63, "tensor": [[2.5, -0.05, 0.02], [-0.14, 2.99, -0.1], [0.12, 0.2, 2.39]]}, {"site": "O1", "mean": -1.84, "tensor": [[-1.99, 0.08, -0.61], [0.04, -1.43, 0.12], [-0.52, 0.2, -2.08]]}, {"site": "O2", "mean": -1.89, "tensor": [[-2.42, -0.28, 0.19], [-0.31, -1.57, 0.18], [0.18, 0.16, -1.69]]}, {"site": "O3", "mean": -1.83, "tensor": [[-1.94, -0.47, 0.06], [-0.51, -2.07, -0.01], [0.06, -0.06, -1.47]]}, {"site": "O4", "mean": -1.95, "tensor": [[-2.39, 0.38, 0.08], [0.33, -1.76, -0.32], [0.04, -0.25, -1.7]]}, {"site": "O5", "mean": -1.86, "tensor": [[-1.42, 0.12, -0.18], [0.17, -2.08, 0.62], [-0.26, 0.57, -2.08]]}, {"site": "O6", "mean": -1.88, "tensor": [[-1.8, -0.22, -0.06], [-0.23, -1.79, 0.04], [-0.11, 0.13, -2.04]]}, {"site": "O7", "mean": -1.98, "tensor": [[-1.95, 0.43, 0.32], [0.54, -2.29, -0.07], [0.3, -0.13, -1.7]]}, {"site": "O8", "mean": -2.03, "tensor": [[-1.45, -0.22, -0.02], [-0.2, -2.37, -0.31], [0.06, -0.31, -2.26]]}], "infrared_active_frequencies_cm-1": [96, 203, 218, 249, 285, 323, 328, 358, 368, 395, 408, 428, 439, 479, 506, 529, 556, 562, 597, 613, 633, 643, 663, 685, 742, 757, 795, 829, 845, 870, 917, 954, 997, 1030, 1099, 1160], "permittivity_that_each_adds": [3.98, 0.87, 0.69, 1.72, 1.06, 0.17, 0.64, 0.04, 0.17, 0.14, 0.11, 0.16, 0.37, 0.12, 0.11, 0.01, 0.09, 0.2, 0.1, 0.29, 0.15, 0.2, 0.17, 0.31, 0.01, 0.07, 0.01, 0.08, 0.08, 0.13, 0.07, 0.04, 0.08, 0.15, 0.07, 0.07], "other_optical_frequencies_cm-1": [119, 166, 190, 222, 267, 294, 298, 327, 337, 353, 376, 404, 413, 436, 459, 475, 501, 514, 539, 553, 559, 580, 635, 644, 680, 692, 723, 761, 780, 804, 828, 858, 878, 915, 971, 1002, 1036, 1049, 1220], "highest_polar_longitudinal_frequency_cm-1": 1268}, "measured": ["Measured on CaSi2(BO4)2 (Pnma): highest zone-centre phonon 1175 cm⁻¹ (Raman).", "Measured on CaB2Si2O8 (danburite): refractive index 1.633 (at 589 nm, single listed index).", "Measured on CaB2Si2O8 (danburite): refractive index 1.63 (at 589 nm, birefringent).", "Measured on CaB2Si2O8 (danburite, Pnma): size of the birefringence 0.006 (single crystal, at 589 nm, approximate, yellow natural gem).", "Measured on CaB2Si2O8 (danburite, Pnma): size of the birefringence 0.006 (single crystal, at 589 nm).", "Measured on CaSi2(BO4)2 (Pnma): static permittivity 6.74 (by parallel-plate capacitance, on a single crystal)."], "ground_state": {"method": "r²SCAN", "program": "dft", "energy_above_hull_meV_per_atom": 159, "magnetic_order": "none"}, "notes_on_the_results": {"notes": ["Of the 12.7 that the ions add to the mean permittivity, 3.98 comes from the vibration at 96 cm⁻¹ (kinetic energy 81% Ca and 13% O), 1.72 from that at 249 cm⁻¹ (46% O, 34% Si and 18% B) and 1.06 from that at 285 cm⁻¹ (54% O and 36% Si). The polar vibrations' mean frequency, weighted by what each adds and taken over inverse squares, is 156 cm⁻¹.", "The lowest optical vibration's kinetic energy is 81% Ca and 13% O, and the highest one's 61% B and 38% O.", "The structure's symmetry forbids piezoelectricity.", "The remaining notes are on the crystal's structure and ground state.", "The crystal lies 159 meV per atom above another structure of this formula, a measured one (COD 9011472) in space group Pnma."]}, "run_times": {"this_property": ["r²SCAN DFPT Γ-point phonons, permittivity and Born charges with their ground state (26 atoms, 48 k-points, further k-points of its own for the field's response): 60 s on 16 vCPUs (AMD EPYC)."]}}